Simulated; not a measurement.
{"fragment": "Al(Me-amd)I2", "formula": "AlC4H9N2I2", "abbreviations": {"Me-amd": "N,N'-dimethylacetamidinate, C4H9N2"}, "face": "Al₃Sc(111)", "about": "Part of a network of reactions for the thermal atomic layer deposition of Al3Sc on itself. The slab was cut from the crystal at rev-vdW-DF2's lattice (a = 4.094 Å), and is 7.3 Å thick, with its lowest 50% of atoms held and Al and Sc outermost. In rev-vdW-DF2 it had the lowest surface energy of 9 endings of 5 low-index faces that aren't polar, each in its smallest cell, at chemical potentials midway between those of the film's equilibria with its two neighbouring solids. In rev-vdW-DF2's tests of this slab with Cl, CO and an adatom, a finer k-mesh than the energies' moved an energy of adsorption by up to 0.03 eV (2.3%), a wider cell (where the site was the same) by 0.04 eV (2.8%), and more held layers by 0.11 eV (7.6%), where the percentages are of those energies' mean size.", "method": "Plane-wave PAW DFT. rev-vdW-DF2 made the structures and vibrations, from starts that learned potentials proposed, and r²SCAN+rVV10, optB88-vdW and RPBE are single points on those structures. optB88-vdW is close kin to rev-vdW-DF2, so their agreement shows little, and RPBE has no dispersion, so it binds large fragments too weakly. A star marks what is adsorbed. Each fragment is alone in its cell on a clean face, where a film that grows is crowded and rough. Energies are electronic, with no zero-point energy unless they say so. The slab is Al48Sc16, with its lowest 32 atoms held, in a cell of 1.16 nm² by 25 Å, with a dipole correction. Its k-mesh is 2×2 shifted for structures and 3×3 shifted for energies, which are extrapolated from a Gaussian smearing of 0.2 eV. Each energy had a search for lower electronic states. rev-vdW-DF2's also tested for a magnet, and the other methods have spin only where it found one. Free molecules and solids were relaxed in rev-vdW-DF2 too, in cells and meshes of their own, and each method has one cutoff for them and the slab. Atoms count as bonded within 1.22 times the sum of their covalent radii plus 0.1 Å, and hollows of different stacking aren't told apart. Wavenumbers are with the slab held still, so by the reduced mass the stretch of a bond to one of its atoms is too low, by up to about half where that atom is much the lighter.", "search": "The learned potential PET-MAD relaxed 112 starts, which were made by docking it at random sites. It then tried 96 changes to the lowest. Another learned potential relaxed 144 more starts. DFT relaxed 5 of the proposed structures.", "known_errors": ["Against 9 binding energies of H, O and small molecules on Ru, Rh and Ir, derived from measurements, the mean absolute error was 0.33 eV (29% of the mean size) in rev-vdW-DF2, 0.49 (43%) in r²SCAN+rVV10, 0.33 (29%) in optB88-vdW and 0.29 (25%) in RPBE. In rev-vdW-DF2, all of them were too strong. RPBE's error is mostly that of NH₃ and two alkanes, which it binds too weakly or not at all. In rev-vdW-DF2, 7 differences between them of over 0.2 eV (0.61 on average) were 25% off, and 100% had the right sign. So rev-vdW-DF2 missed our pass mark (0.2 eV and 25%, with differences under 50% off and 85% right in sign). Trends between faces are barely tested. No measured case had a halogen, a precursor or a large ligand, or was on Mo or a compound.", "In all 26 whole reactions that were checked against tabulated enthalpies (of metal halides, carbonyls and RuO₄), all four methods put the way from the gaseous precursor to the film too far uphill, by a mean 1.6 to 1.9 eV a molecule (47% to 57% of the mean size). Their spread doesn't show this error, and how it's shared among the steps is unknown.", "A random 75 early fragments were searched again, about three times as hard and from another seed. In rev-vdW-DF2 that found a state over 0.1 eV lower (3% of a mean formation energy) in 6 of them, by at most 0.8 eV. The larger ones among them had had about 50 to 65 starts on PET-MAD, where later ones have 112."], "first_starts_that_became_something_else_on_PET-MAD": {"Al(Me-amd)I* + I*": 55, "Al(Me-amd)* + 2 I*": 1}, "adsorption_energy_eV": {"reaction": "Al(Me-amd)I2(g) → Al(Me-amd)I2*", "rev-vdW-DF2": -2.06, "r²SCAN+rVV10": -2.07, "optB88-vdW": -2.13, "RPBE": -0.31, "range": "1.82 eV, 111% of their mean size (0.07 eV without RPBE)", "signs": "agree"}, "formation_energy_eV": {"reaction": "Al(solid) + 4 CH4(g) + 2 NH3(g) + 2 HI(g) → Al(Me-amd)I2* + 7.5 H2(g)", "rev-vdW-DF2": -0.87, "r²SCAN+rVV10": -0.45, "optB88-vdW": -1.26, "RPBE": 1.9, "range": "3.16 eV, 282% of their mean size (0.81 eV without RPBE)", "signs": "differ, but only by RPBE's"}, "desorption": {"about": "Whole, by detailed balance with an ideal gas, assuming that every collision sticks with no barrier, on 15 sites a nm². It may react sooner. The adsorbate's atoms vibrate harmonically on a rigid slab, with imaginary modes and those under 50 cm⁻¹ raised to that, which understates the entropy of what is loosely bound.", "°C": [200, 300, 400], "rev-vdW-DF2_zero_point_change_on_adsorbing_eV": 0.0, "free_energy_of_adsorption_at_10_Pa_eV": {"rev-vdW-DF2": [-0.55, -0.24, 0.07], "r²SCAN+rVV10": [-0.55, -0.24, 0.06], "optB88-vdW": [-0.61, -0.3, 0.0]}, "log10_rate_constant_per_s": {"rev-vdW-DF2": [-2.2, 1.5, 4.1], "r²SCAN+rVV10": [-2.2, 1.5, 4.0], "optB88-vdW": [-2.8, 0.9, 3.6], "range": [0.6, 0.6, 0.5]}, "unbound_at_this_structure_or_too_weakly_bound_for_a_rate_in": ["RPBE"]}, "in_rev-vdW-DF2": {"bonded": "Al to 2 Al and 1 Sc; N to 1 Sc; I to 1 Al and 1 Sc", "bonds_to_the_slab_Å": {"Al1–Al(s)": [2.82, 2.94], "Al1–Sc(s)": [2.98], "N12–Sc(s)": [2.42], "I17–Sc(s)": [2.95], "I17–Al(s)": [2.96]}, "own_bonds_Å": {"Al1–N6": 1.97, "C2–N6": 1.45, "Al1–C7": 2.41, "N6–C7": 1.31, "C7–C8": 1.49, "Al1–N12": 2.0, "C7–N12": 1.38, "N12–C13": 1.47, "Al1–I17": 3.16, "Al1–I18": 2.57}, "bader_charge_e": -0.8, "bader_charges_e": {"Al1": 1.48, "C2": 0.34, "N6": -1.36, "C7": 0.96, "C8": 0.01, "N12": -1.36, "C13": 0.31, "I17": -0.65, "I18": -0.73}, "work_function_eV": {"clean": 4.43, "with_it": 4.08}, "d_band_centre_of_the_bonded_atoms_when_clean_eV": 1.95, "largest_move_of_a_slab_atom_Å": 0.22, "wavenumbers_cm-1": "24 29 36 43 56 66 82 85 89 95 102 118 126 172 208 219 254 284 310 319 339 427 536 569 605 788 934 996 1029 1084 1093 1112 1135 1180 1315 1343 1388 1402 1408 1422 1429 1435 1437 1443 1549 2893 2898 2940 2955 2969 2996 2998 3035 3047", "poses_and_their_eV_above_it_on_the_structures_mesh": [["Al to 2 Al and 1 Sc; N to 1 Sc; I to 1 Al and 1 Sc", 0.0], ["Al to 2 Al and 1 Sc; N to 1 Sc; I to 1 Al and 1 Sc", 0.02], ["Al to 1 Al and 1 Sc; N to 1 Sc; I to 1 Al and 1 Sc", 0.06]], "structure_Å": "Al1 0.00 0.00 2.31; C2 1.05 -2.76 3.69; H3 1.13 -3.61 2.98; H4 0.74 -3.14 4.67; H5 2.05 -2.31 3.78; N6 0.13 -1.76 3.19; C7 -1.17 -1.96 3.09; C8 -1.89 -3.14 3.65; H9 -1.91 -3.08 4.75; H10 -1.37 -4.07 3.38; H11 -2.92 -3.19 3.28; N12 -1.78 -0.91 2.44; C13 -3.07 -0.47 3.00; H14 -3.89 -1.16 2.75; H15 -3.32 0.52 2.58; H16 -3.00 -0.35 4.10; I17 3.15 0.20 2.43; I18 -0.19 1.92 4.01; Sc(s) -1.64 -0.96 0.02; Al(s) 1.21 -1.05 -0.15; Al(s) -0.16 1.60 0.00; Sc(s) 4.13 -0.93 -0.11; Al(s) 2.72 1.67 -0.10"}, "doubts": ["Some of these results are doubtful; see the notes after them."], "notes_on_the_results": {"doubts": ["In DFT 2 of its 5 starts didn't stay whole, and the lowest of those became Al(Me-amd)I* + I*, so this minimum may be a high and short-lived one, whose energy is no guide to how strongly the face binds it."]}, "run_times": ["a search for a fragment's poses with the learned potential PET-MAD (82 atoms): 1,004 s on 16 vCPUs (AMD EPYC).", "relaxations with a learned potential, and not DFT (82 atoms): 36 s on one shared H100.", "rev-vdW-DF2 relaxation of a slab, 6 runs (64 to 82 atoms): 17 to 364 s each on 16 vCPUs (AMD EPYC).", "rev-vdW-DF2 single point on a slab, with a search for lower electronic states, 4 runs (64 to 82 atoms): 14 to 240 s each on 16 vCPUs (AMD EPYC, Intel Xeon).", "r²SCAN+rVV10 single point on a slab, with a search for lower electronic states, 2 runs (64 to 82 atoms): 59 to 139 s each on 16 vCPUs (AMD EPYC).", "optB88-vdW single point on a slab, with a search for lower electronic states, 2 runs (64 to 82 atoms): 23 to 46 s each on 16 vCPUs (AMD EPYC).", "RPBE single point on a slab, with a search for lower electronic states, 2 runs (64 to 82 atoms): 12 to 21 s each on 16 vCPUs (AMD EPYC).", "rev-vdW-DF2 force constants of an adsorbate by finite differences in the DFT code, 3 runs (82 atoms): 311 to 477 s each on 16 vCPUs (AMD EPYC)."]}